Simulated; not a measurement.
{"series": "Capture at the levels of La_Hf–Y_Zr in Hf₀.₅Zr₀.₅O₂ in hafnia's polar orthorhombic form, with Hf and Zr in alternate (001) planes", "what_changes": "the charge", "about": "These values are gathered from the members' own records, and the series may have further members that aren't given here. A pair of members is compared in the methods that have both. The methods disagree on it if two put it in opposite orders, each by more than any stated margin, and it's otherwise too close to tell if one is within that margin. Signs are counted likewise. A percentage is null where the mean size is within the margin. Agreement between methods doesn't show that they're right.", "quantities": [{"quantity": "the level above the valence band, in eV", "methods_and_checks": ["DFT, in supercells of 120 to 224 sites, with the screened hybrid HSE06, r²SCAN with 1/ε∞ of exact exchange (DD-r²SCAN), the middle-range hybrid HISS and plain r²SCAN. Each has its own band edges and its own curves, along the line between the two charges' minima. A small v is a vacancy. HSE06's levels passed their lab check, missing 55 measured ones, mostly in Si, Ge and GaN, by 0.13 eV on average (10% of the gap), while HISS's and r²SCAN's failed it. HSE06's differences within a host missed by 0.14 eV, nearly their own mean size, its only three in oxides were about 0.4 eV too shallow, and no gate oxide or silicon nitride was checked."], "members": [{"member": "(+2/+1)", "note": "Its own record has further notes. It's outside the gap in r²SCAN. The search for starts, in HSE06 or r²SCAN, met a state well under its own lowest La_Hf–Y_Zr(+2), at this charge or another, in which the host had rearranged further or another defect had formed. That state wasn't taken as a start. The search for starts, in HSE06 or r²SCAN, met a state well under its own lowest La_Hf–Y_Zr(+1), at this charge or another, in which the host had rearranged further or another defect had formed. That state wasn't taken as a start.", "HSE06": 0.5, "DD-r²SCAN": 0.88, "HISS": 0.96, "r²SCAN": -0.07}, {"member": "(+1/0)", "note": "Its own record has further notes. The search for starts, in HSE06 or r²SCAN, met a state well under its own lowest La_Hf–Y_Zr(+1), at this charge or another, in which the host had rearranged further or another defect had formed. That state wasn't taken as a start.", "HSE06": 0.58, "DD-r²SCAN": 0.97, "HISS": 1.04, "r²SCAN": 0.01}, {"member": "(0/-1)", "note": "-1 is never the stable charge. Its own record has further notes.", "HSE06": 1.32, "DD-r²SCAN": 1.51, "HISS": 1.92, "r²SCAN": 0.3}, {"member": "(-1/-2)", "note": "-1 is never the stable charge. Its own record has further notes.", "HSE06": 0.88, "DD-r²SCAN": 1.24, "HISS": 1.27}]}, {"quantity": "the mean of the two charges' relaxation energies, in eV", "methods_and_checks": ["DFT, in supercells of 120 to 224 sites, with the screened hybrid HSE06, r²SCAN with 1/ε∞ of exact exchange (DD-r²SCAN), the middle-range hybrid HISS and plain r²SCAN. Each has its own band edges and its own curves, along the line between the two charges' minima. A small v is a vacancy. These missed their lab check: 20 in HSE06, mostly in GaN, were too large by 0.17 eV on average (53% of their mean), as an offset and not a factor, though changes within a host were good to 28%."], "members": [{"member": "(+2/+1)", "note": "Its own record has further notes. HSE06's, DD-r²SCAN's and r²SCAN's rest on an extended curve.", "HSE06": 1.16, "DD-r²SCAN": 1.26, "r²SCAN": 0.74}, {"member": "(+1/0)", "note": "Its own record has further notes. HSE06's, DD-r²SCAN's and r²SCAN's rest on an extended curve.", "HSE06": 1.22, "DD-r²SCAN": 1.27, "HISS": 1.38}, {"member": "(0/-1)", "note": "-1 is never the stable charge. Its own record has further notes. HSE06's, DD-r²SCAN's and r²SCAN's rest on an extended curve. In r²SCAN the relaxation energy of La_Hf–Y_Zr(0) is from a calculated point that the curves leave out, where the carrier has partly spread.", "HSE06": 3.25, "DD-r²SCAN": 3.31, "HISS": 3.72}, {"member": "(-1/-2)", "note": "-1 is never the stable charge. Its own record has further notes. HSE06's, DD-r²SCAN's and r²SCAN's rest on an extended curve.", "HSE06": 1.25, "DD-r²SCAN": 1.3}]}, {"quantity": "the classical barrier to capturing an electron, in eV, where the level is in the gap and the curves give one under 2.5", "methods_and_checks": ["DFT, in supercells of 120 to 224 sites, with the screened hybrid HSE06, r²SCAN with 1/ε∞ of exact exchange (DD-r²SCAN), the middle-range hybrid HISS and plain r²SCAN. Each has its own band edges and its own curves, along the line between the two charges' minima. A small v is a vacancy. These missed their lab check: half of 16 in HSE06 were 0.12 to 2.3 eV where the measured activation energy is under 0.09, so a high one doesn't show that the real capture is slow."], "members": [{"member": "(+2/+1)", "note": "Its own record has further notes. HSE06's is over 2.5."}, {"member": "(+1/0)", "note": "Its own record has further notes. HSE06's rests on an extended curve."}, {"member": "(0/-1)", "note": "-1 is never the stable charge. Its own record has further notes. HSE06's, DD-r²SCAN's and HISS's rest on an extended curve.", "HSE06": 0.0, "DD-r²SCAN": 0.01, "HISS": 0.0}, {"member": "(-1/-2)", "note": "-1 is never the stable charge. Its own record has further notes."}]}, {"quantity": "the classical barrier to capturing a hole, in eV, where the level is in the gap and the curves give one under 2.5", "methods_and_checks": ["DFT, in supercells of 120 to 224 sites, with the screened hybrid HSE06, r²SCAN with 1/ε∞ of exact exchange (DD-r²SCAN), the middle-range hybrid HISS and plain r²SCAN. Each has its own band edges and its own curves, along the line between the two charges' minima. A small v is a vacancy. These missed their lab check: half of 16 in HSE06 were 0.12 to 2.3 eV where the measured activation energy is under 0.09, so a high one doesn't show that the real capture is slow."], "members": [{"member": "(+2/+1)", "note": "Its own record has further notes. HSE06's and DD-r²SCAN's rest on an extended curve.", "HSE06": 0.08, "DD-r²SCAN": 0.02, "HISS": 0.03}, {"member": "(+1/0)", "note": "Its own record has further notes. HSE06's, DD-r²SCAN's and r²SCAN's rest on an extended curve.", "HSE06": 0.06, "DD-r²SCAN": 0.01, "HISS": 0.02}, {"member": "(0/-1)", "note": "-1 is never the stable charge. Its own record has further notes. r²SCAN's rests on an extended curve."}, {"member": "(-1/-2)", "note": "-1 is never the stable charge. Its own record has further notes. HSE06's, DD-r²SCAN's and r²SCAN's rest on an extended curve.", "HSE06": 0.01, "DD-r²SCAN": 0.0, "HISS": 0.0, "r²SCAN": 0.07}]}]}